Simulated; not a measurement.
{"formula": "K2MnBr2F2", "space_group": "I4/mmm", "property": "Bader charges", "method": {"name": "r²SCAN+U (U = 1.7 eV on Mn), with Bader's analysis of the density", "program": "our DFT code", "known_error": "In our tests on over 100 crystals, our DFT code's and VASP's mean charges of an element differed by 0.01 e in the median, and by about 0.3 e at most, in perchlorates, where our DFT code's match a calculation with all the electrons."}, "notes": ["A Bader charge is not an oxidation state: in a salt it's usually smaller, and in an alloy it also counts how the atoms share the space.", "Our own script averages the atoms' charges, and gives any maximum of the density on a bond between two like atoms of a non-metal or metalloid to those atoms.", "The remaining notes are on the crystal's structure and ground state.", "In our tests on five chlorides and bromides, the gap in r²SCAN with a U was up to 1.5 eV too narrow. We have tested no fluoride, whose gap may be several eV too narrow.", "r²SCAN+U can choose the wrong magnetic order, or give one to a crystal that really has none."], "structure": {"cell": {"a": 4.402, "c": 16.127}, "sites": [["K", "4e", 0, 0, 0.3801], ["Mn", "2a", 0, 0, 0], ["Br", "4e", 0, 0, 0.1645], ["F", "4c", 0, 0.5, 0]], "relaxed_in": "r²SCAN+U (U = 1.7 eV on Mn)", "starting_structure": "a calculated one from the Alexandria database"}, "values": {"mean_charges_e": {"K": 0.85, "Mn": 1.54, "Br": -0.76, "F": -0.86}, "mean_basin_volumes_Å3": {"K": 19.1, "Mn": 11.0, "Br": 38.2, "F": 15.3}}, "ground_state": {"method": "r²SCAN+U", "program": "our DFT code", "energy_above_hull_meV_per_atom": 28, "magnetic_order": "antiferromagnetic"}, "run_times": {"this_property": ["Our DFT code, r²SCAN+U single point with Bader charges (14 atoms, 144 k-points, spin-polarised): 18 s on 16 vCPUs (Intel Xeon)."]}}